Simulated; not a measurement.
{"formula": "Rb2AcBiSe4", "space_group": "P2/m", "property": "spin–orbit splittings at the band edges", "method": {"name": "r²SCAN with spin–orbit coupling", "program": "dft", "known_error": "In our tests on 11 semiconductors with no atom heavier than tellurium, r²SCAN's split-off energies were typically 5% under the measured ones (in Carrier and Wei, arXiv:cond-mat/0403409), while its gaps are usually too narrow, and its spin splittings have had only one test against measurement (Sakano et al., arXiv:1205.3005)."}, "notes": ["The bands, and so the gap, were made self-consistent with spin–orbit coupling, with no atom moved.", "The crystal has an inversion, which with time reversal keeps every level twofold, so no band's spins are split.", "Coordinates of k are in the reciprocal axes of the conventional cell.", "The remaining notes are on the crystal's structure and ground state.", "Without spin–orbit coupling, the gap in r²SCAN+rVV10 of a compound of Pb, Bi or Po can be far wider than the real one, as it is in PbTe and Bi₂Te₃.", "With spin–orbit coupling a gap in r²SCAN+rVV10 is usually too narrow, so it needn't be nearer the real one than the gap without."], "structure": {"cell": {"a": 7.669, "b": 4.441, "c": 8.342, "beta": 107.87}, "sites": [["Rb", "1a", 0, 0, 0], ["Rb", "1e", 0.5, 0.5, 0], ["Bi", "1f", 0, 0.5, 0.5], ["Ac", "1g", 0.5, 0, 0.5], ["Se", "2m", 0.2248, 0, 0.7061], ["Se", "2n", 0.2525, 0.5, 0.2893]], "relaxed_in": "r²SCAN+rVV10", "starting_structure": "a calculated one from the Alexandria database"}, "values": {"r²SCAN_gap_without_the_coupling_eV": 2.07, "r²SCAN_gap_with_the_coupling_eV": 1.61, "valence_top_at": "zone-boundary point k = (0, 0.5, 0.5)", "conduction_bottom_at": "zone-boundary point k = (0, 0, 0.5)", "valence_spin_splitting_meV": 0, "valence_spin_splitting_coefficient_α_eV_Å": 0, "conduction_spin_splitting_meV": 0, "conduction_spin_splitting_coefficient_α_eV_Å": 0}, "ground_state": {"method": "r²SCAN+rVV10", "program": "dft", "energy_above_hull_meV_per_atom": 11, "magnetic_order": "none"}, "notes_on_the_results": {"notes": ["Without the coupling, the valence edge at the zone-boundary point k = (0, 0.5, 0.5) has three levels within 505 meV. With it, the second pair of levels there lies 404 meV lower than the first, and the third 619 meV lower. The closest fit to one threefold level has a split-off energy of 265 meV. That doesn't count as a value, since levels so far apart may be unrelated, and fit by chance.", "Without the coupling, the conduction edge isn't a threefold level that lies clear of the other bands, so it gets no split-off energy."]}, "run_times": {"this_property": ["r²SCAN single point, 2 runs (8 atoms): 7 s (36 k-points) and 16 s (140 k-points) on 4 vCPUs (AMD EPYC).", "r²SCAN single point with band energies, 3 runs (8 atoms, 36 k-points): from 13 s (bands at 36 k-points) to 33 s (bands at 97 k-points) on 4 vCPUs, summing to 60 s.", "r²SCAN+SOC single point with band energies (8 atoms, 36 k-points, with a search for the band edges over many further k-points): 3.4 min on 16 vCPUs (AMD EPYC).", "Together these used 60 vCPU-minutes."]}}